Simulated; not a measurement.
{"formula": "Cd2BeO3", "space_group": "Cmc2_1", "property": "electric field gradients and quadrupole couplings", "method": {"name": "r²SCAN", "program": "dft", "known_error": "In our tests on 74 crystals, 83 quadrupole couplings of various elements lay typically 10% from the measured ones, and within 25% four times in five, though small ones can be far off."}, "notes": ["The gradients are for atoms at rest. Vzz is the tensor's principal value of largest size. A coupling is the size of eQVzz/h, for the isotope's tabulated quadrupole moment Q (Stone, IAEA, INDC(NDS)-0833, 2021). A site's number counts its element's sites in the structure's order.", "The remaining notes are on the crystal's structure and ground state.", "The gap of an oxide of Zn, Cd, In or tetravalent Sn in r²SCAN is often half the real one."], "caution": "Some of these results are doubtful; see the notes after them.", "structure": {"cell": {"a": 10.066, "b": 5.78, "c": 4.972}, "sites": [["Cd", "8b", 0.1554, 0.186, 0], ["Be", "4a", 0, 0.3484, 0.4795], ["O", "4a", 0, 0.4127, 0.1562], ["O", "8b", 0.1367, 0.1936, 0.5453]], "relaxed_in": "r²SCAN", "starting_structure": "a calculated one from the Alexandria database"}, "values": {"sites": {"Cd": {"Vzz_1e21_V_per_m2": 5.22, "asymmetry": 0.9}, "Be": {"Vzz_1e21_V_per_m2": -0.05, "asymmetry": 0.31, "isotope": "9Be", "quadrupole_coupling_size_MHz": 0.064, "highest_NQR_line_MHz": 0.033}, "O1": {"Vzz_1e21_V_per_m2": 1.86, "asymmetry": 0.56, "Vzz_axis": "at 60° to its shortest bond (to Be)", "isotope": "17O", "quadrupole_coupling_size_MHz": 1.15, "highest_NQR_line_MHz": 0.328}, "O2": {"Vzz_1e21_V_per_m2": -0.73, "asymmetry": 0.79, "Vzz_axis": "at 69° to its shortest bond (to Be)", "isotope": "17O", "quadrupole_coupling_size_MHz": 0.454, "highest_NQR_line_MHz": 0.124}}}, "ground_state": {"method": "r²SCAN", "program": "dft", "energy_above_hull_meV_per_atom": 82, "magnetic_order": "none"}, "notes_on_the_results": {"notes": ["By Löwdin's projections, O1's p orbital along the axis of Vzz holds 1.71 electrons, and the two across it 1.71 each on average; O2's p orbital along the axis of Vzz holds 1.76 electrons, and the two across it 1.74 each on average. These counts move charge from anions to cations, so they compare only between sites with like neighbours, and to about 0.03 electron. In our tests an imbalance of under 0.2 electron followed the gradient poorly.", "Where the asymmetry is near 1, Vzz's sign and axis say little."]}, "run_times": {"this_property": ["r²SCAN single point with electric field gradients (12 atoms, 256 k-points): 8 s on 4 vCPUs (AMD EPYC).", "r²SCAN single point (12 atoms, 256 k-points): 12 s on 4 vCPUs (AMD EPYC).", "Together these used 80 vCPU-seconds."]}}